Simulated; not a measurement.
{"formula": "C3H7NO7Zn", "space_group": "P2_12_12_1", "property": "orbital make-up of the electronic states", "method": {"name": "r²SCAN+rVV10, with Löwdin's projections of the states", "program": "our DFT code", "known_error": "In our tests on 61 crystals, our DFT code and VASP agreed within 0.05 eV on a centre and 1 point on a share nine times in ten, but another choice of orbitals often changes a share by 10 to 60% of itself, and typically moves a centre by 0.1 eV, or by 0.3 for an early metal's d and 0.7 for a metal's p."}, "notes": ["Our DFT code projects the states on free atoms' orbitals, made orthogonal by Löwdin's method, and our own script averages over energy, so counts and shares are approximate.", "A shell's centre is the mean energy of the middle 80% of its filled states, over all its element's atoms, and its marks are the means around their 10% and 90% points. Its count includes its share of the bonds, so a formally empty shell has one too.", "What a shell has below the lowest energy that is counted, as in the 2s bands of N, O and F, is left out, so its count can be short.", "In our tests against measurement (in arXiv:1505.05245 and arXiv:2007.11150), r²SCAN put the d states of Zn and Cd 1.6 to 3.2 eV too high.", "Energies are from the valence-band top, and states are counted down to −12 eV, or −17 for Zn 3d. A shell may have gaps between its marks, so its centre is a mean and needn't be a level. Weight in a distant band can pull a mark far out, and the centre too.", "The shares of the highest filled and the lowest empty state are means over any states that are degenerate with them. Those within 0.3 eV can differ, since a flatter band nearby can outweigh that state.", "The rest of the states lies in shells that aren't named, such as most elements' outer s, or in no orbital, as between the atoms. Most metals' empty p shells aren't projected on, so their neighbours' counts and shares take in part of that weight.", "The remaining notes are on the crystal's structure and ground state.", "The gap in r²SCAN+rVV10 is typically 20 to 30% too narrow, by our tests."], "values": {"filled_shells": {"N 2p": {"electrons_per_atom": 3.6, "centre_eV": -7.85, "lower_mark_eV": -9.3, "upper_mark_eV": -4.0}, "H 1s": {"electrons_per_atom": 0.6, "centre_eV": -6.47, "lower_mark_eV": -9.6, "upper_mark_eV": -1.1}, "Zn 3d": {"electrons_per_atom": 10.0, "centre_eV": -3.82, "lower_mark_eV": -5.5, "upper_mark_eV": -2.2}, "C 2p": {"electrons_per_atom": 1.9, "centre_eV": -6.18, "lower_mark_eV": -9.0, "upper_mark_eV": -3.8}, "O 2p": {"electrons_per_atom": 4.7, "centre_eV": -3.51, "lower_mark_eV": -7.9, "upper_mark_eV": -0.8}}, "shares_within_0.3_eV_of_the_valence_band_top_percent": {"O 2p": 78, "Zn 3d": 17, "H 1s": 2, "N 2p": 1, "the rest": 2}, "shares_within_0.3_eV_of_the_conduction_band_bottom_percent": {"C 2p": 54, "O 2p": 32, "H 1s": 1, "the rest": 12}, "shares_of_the_highest_filled_state_percent": {"O 2p": 79, "Zn 3d": 19, "N 2p": 1, "the rest": 1}, "shares_of_the_lowest_empty_state_percent": {"C 2p": 54, "O 2p": 33, "H 1s": 1, "the rest": 12}}, "structure": {"cell": {"a": 7.634, "b": 7.695, "c": 12.705}, "sites": [["N", "4a", -0.0015, 0.1284, 0.2678], ["H", "4a", 0.0393, 0.6524, 0.7145], ["H", "4a", 0.0568, 0.0951, 0.3388], ["H", "4a", 0.0926, 0.7262, 0.2192], ["H", "4a", 0.0938, 0.1697, 0.2141], ["H", "4a", 0.0905, 0.8094, 0.0399], ["H", "4a", 0.2056, 0.5243, 0.2931], ["H", "4a", 0.2261, 0.6997, 0.4704], ["Zn", "4a", 0.0623, 0.9928, 0.5858], ["C", "4a", 0.0833, 0.2197, 0.7663], ["C", "4a", 0.1877, 0.2825, 0.039], ["C", "4a", 0.178, 0.7869, 0.9721], ["O", "4a", 0.0428, 0.3577, 0.0417], ["O", "4a", 0.0853, 0.4821, 0.2762], ["O", "4a", 0.1083, 0.3666, 0.8082], ["O", "4a", 0.1383, 0.6726, 0.9065], ["O", "4a", 0.1871, 0.1192, 0.4647], ["O", "4a", 0.19, 0.1481, 0.7048], ["O", "4a", 0.2427, 0.1848, 0.1121]], "relaxed_in": "r²SCAN+rVV10", "starting_structure": "a measured one from the Crystallography Open Database"}, "ground_state": {"method": "r²SCAN+rVV10", "program": "our DFT code", "energy_above_hull_meV_per_atom": 222, "magnetic_order": "none"}, "run_times": {"this_property": ["Our DFT code, r²SCAN+rVV10 single point with density of states (76 atoms, 48 k-points, 320-point k-mesh for the density of states): 7.5 min on 16 vCPUs (Intel Xeon)."]}}